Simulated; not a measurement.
{"formula": "K3NaPu2O9", "space_group": "P-3m1", "property": "refractive index and optical absorption", "method": {"name": "r²SCAN by independent particles, moved to HSE06's gap, without excitons, local fields, phonons or spin–orbit coupling", "program": "dft", "known_error": "We have no test on magnets, and in our tests on 54 other crystals with direct gaps over 1.2 eV, it missed the refractive index measured below the gap by 3% on average."}, "notes": ["In a magnet one shift for all transitions is crude, and those within an ion's own shell, which colour many such crystals, are missing. With Pu, spin–orbit coupling could lower the edge by anything from almost nothing to about 1.2 eV, and no value from this spectrum is corrected for that. If p, d or f levels of Pu form a band edge, spin–orbit coupling mixes them, which can brighten a weak or forbidden transition, though not one that parity forbids, and can shrink the spread between polarisations. r²SCAN misplaces the f levels of Pu, so the transitions from or to them are unreliable.", "Spin–orbit coupling, which is left out, splits a partly filled f shell, and may change the gap and this spectrum markedly.", "The onsets share the error of HSE06's gap. We have no test on such magnets, and in our tests on four magnetic dioxides of actinides HSE06 missed the measured gap by 0.3 eV on average.", "The remaining notes are on the crystal's structure and ground state.", "A partly filled 5f shell has several states in r²SCAN, and a calculation can end in one that is up to 0.1 eV per atom above the lowest, with another gap and another ranking of the magnetic orders.", "r²SCAN puts the filled 5f levels of plutonium too high and the empty ones too low, so the real gap may be much wider than r²SCAN's, as it was by 1.5 to 2 eV in our tests of three dioxides.", "With spin–orbit coupling a gap in r²SCAN is usually too narrow, so it needn't be nearer the real one than the gap without.", "r²SCAN can choose the wrong magnetic order, or give one to a crystal that really has none."], "caution": "The crystal's structure or ground state is in some doubt; see the notes after the results.", "values": {"refractive_index_at_long_wavelengths": 2.17, "electronic_permittivity": 4.71, "refractive_index_at_589_nm": 2.34, "refractive_index_at_589_nm_by_polarisation": {"across c": 2.33, "along c": 2.35}, "birefringence_at_long_wavelengths": 0.016, "birefringence_at_589_nm": 0.027, "abbe_number": 7.5, "onset_of_direct_absorption_at_1_per_μm_eV": 2.87, "onset_above_band_gap_eV": 0.02, "onset_of_direct_absorption_at_10_per_μm_eV": 3.11, "direct_absorption_at_589_nm_per_μm": 0, "efficiency_of_an_ideal_solar_cell_0.5_μm_thick_by_direct_absorption_percent": 6.1}, "structure": {"cell": {"a": 5.979, "c": 7.393}, "sites": [["K", "1a", 0, 0, 0], ["K", "2d", "1/3", "2/3", 0.35], ["Na", "1b", 0, 0, 0.5], ["Pu", "2d", "1/3", "2/3", 0.837], ["O", "3e", 0.5, 0, 0], ["O", "6i", 0.1819, 0.8181, 0.6896]], "relaxed_in": "r²SCAN", "starting_structure": "a calculated one from the Alexandria database"}, "ground_state": {"method": "r²SCAN", "program": "dft", "energy_above_hull_meV_per_atom": 47, "magnetic_order": "antiferromagnetic"}, "notes_on_the_results": {"notes": ["Every transition is moved up by 1.16 eV, which makes the least direct gap 2.84 eV, as in HSE06. That is also its band gap.", "The transition across r²SCAN's least direct gap, at A, is weak: its Kane energy 2|p|²/m is 0.07 eV, as a mean over polarisations (0.02 across c and 0.16 along c). Several states lie at each end, and the Kane energy is summed over those at one end. No transition at that point up to 3.0 eV higher has a mean Kane energy of 1 eV.", "Some polarisation reaches 1 per μm at 2.84 eV, and at 2.93 eV all of them do, a spread of 0.09 eV. By axis, it is first reached at 2.93 eV across c and 2.84 eV along c.", "Up to 10 eV, the mean ε₂, smoothed by 0.1 eV, has peaks of 5.6 at 3.5 eV, 6.3 at 6.1 eV and 6.5 at 7.8 eV.", "Sunlight (AM1.5G) offers 2.8 mA/cm² above the band gap of 2.84 eV, of which a film 500 nm thick on a mirror, with no reflection at its front, absorbs 2.6. With only the radiative loss of a perfect absorber with that gap, a film's efficiency would be 6.1%.", "The remaining notes are on the crystal's structure and ground state.", "The ground state's moments on plutonium are the spins alone, without the orbital moments that spin–orbit coupling brings. The real moments on plutonium, and their order, may be quite different, or they may vanish."]}, "run_times": {"this_property": ["HSE06 single point with band energies (15 atoms, 36 k-points, bands at 3 k-points, spin-polarised): 4.1 min on 16 vCPUs (Intel Xeon).", "PBEsol+U single point, 2 runs (15 atoms, 18 k-points, spin-polarised): 23 s each on 4 vCPUs (Intel Xeon).", "PBEsol+U search for the lowest filling of the orbitals (15 atoms, 18 k-points, spin-polarised, light settings): 6 s on 4 vCPUs (AMD EPYC).", "HSE06 single point (15 atoms, 36 k-points, spin-polarised): 79 s on 16 vCPUs (Intel Xeon).", "r²SCAN single point with independent-particle optics, 2 runs (15 atoms, 240 k-points, spin-polarised): 45 s (1 k-point for the optics, 47 empty bands) and 7.0 min (72 empty bands, k·p interpolation between the k-points) on 16 vCPUs (Intel Xeon).", "Together these used 3.6 vCPU-hours."]}}